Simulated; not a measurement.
{"formula": "Sr3Mn2NbO9", "space_group": "P-3m1", "property": "magnetocrystalline anisotropy and orbital moments", "method": {"name": "r²SCAN with spin–orbit coupling, in the projected form, by second variation", "program": "dft", "known_error": "On insulators with first-row d³ or high-spin d⁵ ions in our tests, it missed the measured anisotropy by up to 0.35 meV per magnetic atom. On eight of those in the DFT code, second variation missed by up to 0.13 meV, which was half of that crystal's measured value, and gave the wrong sign for one with a tiny anisotropy. r²SCAN has no unique form for spins that can tilt. On 60 random magnets with small cells, in the DFT code but with older PAW data and coarser k-meshes, the spin–orbit part in its multicollinear form, which we trust less, differed from the projected form's by a median of 21%, and had the other sign for 6. In the projected form, second variation came within 10% of self-consistent runs for 56 of the 58 of those that had both."}, "notes": ["These values belong to the calculated collinear order, which may well not be the real one, and another order would have others.", "Spin–orbit coupling is added to the collinear state by second variation. In r²SCAN the spin moments within atomic spheres are Mn ±2.87 μB. This calculation leaves out the U, so its moments and gap differ from the ground state's. Without spin–orbit coupling, and on a rough k-mesh, the gap is about 0.5 eV.", "None of the insulators with first-row d³ or high-spin d⁵ ions that we set against measurement had a measured anisotropy over 0.3 meV per magnetic atom. Where the calculated one was larger, PBE and r²SCAN have differed by as much as a factor of two or three.", "The anisotropy is for 0 K, and includes the dipolar energy. We haven't tested the orbital moments against measurements.", "An element's sites are numbered as they come in the structure.", "The remaining notes are on the crystal's structure and ground state.", "In our tests on oxides, the gap in r²SCAN with a U missed measured ones by 0.5 eV on average, and was about as often too wide as too narrow.", "r²SCAN+U can choose the wrong magnetic order, or give one to a crystal that really has none."], "caution": "The crystal's structure or ground state is in some doubt; see the notes after the results.", "structure": {"cell": {"a": 5.526, "c": 6.791}, "sites": [["Sr", "1a", 0, 0, 0], ["Sr", "2d", "1/3", "2/3", 0.3204], ["Mn", "2d", "1/3", "2/3", 0.8411], ["Nb", "1b", 0, 0, 0.5], ["O", "3e", 0.5, 0, 0], ["O", "6i", 0.1678, 0.8322, 0.6684]], "relaxed_in": "r²SCAN+U (U = 1.7 eV on Mn)", "starting_structure": "a calculated one from the Alexandria database"}, "values": {"anisotropy_constant_MJ_per_m3": 0.9, "anisotropy_energy_meV_per_magnetic_atom": 0.5, "easy_axis": "[0.50 1 0.52]", "direction_is_clear_of_the_known_error": true, "orbital_moments_μB": {"spins along [0.50 1 0.52]": {"Mn": -0.02, "O1": 0.0}, "spins along [0.50 1 −0.96]": {"Mn": -0.01, "O1": -0.003}}}, "ground_state": {"method": "r²SCAN+U", "program": "dft", "energy_above_hull_meV_per_atom": 0, "magnetic_order": "antiferromagnetic"}, "notes_on_the_results": {"notes": ["In the calculated order, spins are opposed in 2/3 of the Mn–Mn pairs at 3.85 Å and in 2/3 at 5.53 Å. The real crystal's pattern can be another.", "The easiest direction is [0.50 1 0.52]. Spins along [0.50 1 −0.96] cost 0.50 meV per magnetic atom more, and along a, the hardest, 0.50. The barrier between the first two is K = 0.90 MJ/m³. The order has less symmetry than the crystal, and this is for the domain whose spins are reversed by the shortest step along [110] and kept by that along a.", "In meV per magnetic atom, the energy along [0.50 1 −0.96] less that along [0.50 1 0.52] is made of +0.48 from spin–orbit coupling in second variation and +0.02 from the dipolar fields between the atoms (without a sample's shape). Half the change in each element's spin–orbit energy is Sr +0.00, Mn +0.48, Nb +0.02, O −0.01. That splits what two elements cause together equally between them, and would add up to the first part if second order were exact.", "Orbital moments are means over a site's atoms, projected on orthogonalised (Löwdin) atomic orbitals, in second variation, and positive where parallel to the atom's spin.", "The dipolar part is summed over the spin density of the run without spin–orbit coupling. It leaves out each atom's field on itself, taking an atom to be all the points that lie nearest to it.", "In its projected form, r²SCAN sees the spin density only along the direction that is being tested, so a tilt of the spins away from that direction has no exchange field.", "The finest k-mesh has 384 points, with a smearing of 0.05 eV. The directions are compared by their free energies at that smearing. The PAW data and the cutoff, of 594 eV, are the defaults of the DFT code.", "The remaining notes are on the crystal's structure and ground state.", "In its magnetic order, a distortion strains the crystal by up to 2.5% and shifts atoms by up to 0.06 Å, which is averaged out in the structure that is given."]}, "run_times": {"this_property": ["r²SCAN single point (30 atoms, 48 k-points, spin-polarised): 38 s on 8 vCPUs (Intel Xeon).", "NumPy and SciPy, dipolar sum over the spin density: 21 s on 8 vCPUs (Intel Xeon).", "r²SCAN single point with force-theorem magnetic anisotropy, continued from the converged state, 2 runs (30 atoms, 48 k-points, spin-polarised): 2.8 min and 9.9 min (384-point k-mesh for the non-self-consistent bands) on 8 vCPUs (Intel Xeon).", "Together these used 1.8 vCPU-hours."]}}